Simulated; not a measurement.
{"formula": "Nb2CrRu", "space_group": "P4/mmm", "property": "plasma frequency and Fermi velocity", "method": {"name": "r²SCAN", "program": "The DFT code and BoltzTraP2 26.3.1", "known_error": "In our tests on 28 metals, its plasma frequencies missed the measured ones by 13% in the median and were mostly too high, most of all in the magnets Fe and FeSn, at 1.7 and 2.6 times the measured."}, "notes": ["BoltzTraP2 interpolated the bands from 5093 irreducible k-points. The sums over the Fermi surface are at 300 K, without spin–orbit coupling. The plasma frequency is Drude's, unscreened. All electrons are taken to have one mean free path λ, which isn't calculated. Correlations that make electrons heavier are left out.", "The remaining notes are on the crystal's structure and ground state.", "r²SCAN puts the magnetic metals Cr, Fe and Co too low in energy beside many of their compounds, so one that has been made can seem unstable, most of all where that element is among its competing phases."], "values": {"plasma_frequency_eV": 4.15, "rms_fermi_velocity_1e5_m_per_s": 5.37, "resistivity_times_mean_free_path_1e-16_ohm_m2": 16.6, "lowest_plasma_frequency_eV": 3.92, "highest_plasma_frequency_eV": 4.26, "resistivity_times_mean_free_path_along_best_axis_1e-16_ohm_m2": 16.0, "resistivity_times_mean_free_path_along_worst_axis_1e-16_ohm_m2": 17.7}, "structure": {"cell": {"a": 3.114, "c": 6.268}, "sites": [["Nb", "2g", 0, 0, 0.2402], ["Cr", "1c", 0.5, 0.5, 0], ["Ru", "1d", 0.5, 0.5, 0.5]], "relaxed_in": "r²SCAN", "starting_structure": "a calculated one from the Alexandria database"}, "ground_state": {"method": "r²SCAN", "program": "dft", "energy_above_hull_meV_per_atom": 49, "magnetic_order": "none"}, "notes_on_the_results": {"notes": ["The plasma frequency is 4.26 eV in the ab plane and 3.92 along c, with a root mean square of 4.15. On their own k-mesh, these sums have 0.35 states per eV and atom at the Fermi level.", "The resistivity times λ is 16.0 × 10⁻¹⁶ Ω m² in the ab plane and 17.7 along c, with a harmonic mean of 16.6."]}, "run_times": {"this_property": ["r²SCAN single point with band energies, 7 runs (4 atoms, 810 k-points): from 9 s (bands at 288 k-points) to 15 s (bands at 320 k-points) on 4 vCPUs (AMD EPYC), summing to 80 s.", "r²SCAN single point with band energies, 4 runs (4 atoms, 810 k-points): from 9 s (bands at 1,698 k-points) to 11 s (bands at 1,928 k-points) on 16 vCPUs (AMD EPYC), summing to 38 s.", "BoltzTraP2, band interpolation and Boltzmann transport, 4 runs (4 atoms, 5 bands): from 8 s (126 irreducible k-points) to 27 s (1,928 irreducible k-points) on 4 vCPUs (AMD EPYC), summing to 55 s.", "BoltzTraP2, band interpolation and Boltzmann transport (4 atoms, 5 bands, 5,093 irreducible k-points): 2.9 min on 32 vCPUs (AMD EPYC).", "Together these used 1.8 vCPU-hours."]}}